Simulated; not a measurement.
{"formula": "KNaPaTe3", "space_group": "P2_1/m", "property": "band gap", "method": {"name": "HSE06, without phonons or spin–orbit coupling", "program": "dft", "known_error": "We have no test on such magnets, and in our tests on four magnetic dioxides of actinides HSE06 missed the measured gap by 0.3 eV on average."}, "notes": ["Whether the gap is direct is judged in the zone of the magnetic cell, which is twice as large as the crystal's primitive cell and folds its bands.", "Spin–orbit coupling, which is left out, splits a partly filled f shell, and may change this gap markedly.", "The remaining notes are on the crystal's structure and ground state.", "Few compounds of Pa have been made, so a missing competing phase is likelier than usual.", "A partly filled 5f shell has several states in r²SCAN, and a calculation can end in one that is up to 0.1 eV per atom above the lowest, with another gap and another ranking of the magnetic orders.", "r²SCAN+rVV10 can choose the wrong magnetic order, or give one to a crystal that really has none."], "caution": "The crystal's structure or ground state is in some doubt; see the notes after the results.", "values": {"band_gap_eV": 1.95, "gap_type": "direct", "least_direct_gap_eV": 1.95, "band_gap_with_spin_orbit_eV": null}, "structure": {"cell": {"a": 8.412, "b": 4.567, "c": 10.953, "beta": 92.67}, "sites": [["K", "2e", 0.0796, 0.25, 0.1649], ["Na", "2e", 0.7659, 0.25, 0.5048], ["Pa", "2e", 0.4111, 0.25, 0.8138], ["Te", "2e", 0.1092, 0.25, 0.6649], ["Te", "2e", 0.4353, 0.25, 0.3289], ["Te", "2e", 0.7064, 0.25, 0.0105]], "relaxed_in": "r²SCAN+rVV10", "starting_structure": "a calculated one from the Alexandria database"}, "ground_state": {"method": "r²SCAN+rVV10", "program": "dft", "energy_above_hull_meV_per_atom": 45, "band_gap_eV": 0.77, "band_gap_with_spin_orbit_eV": 0.61, "magnetic_order": "antiferromagnetic"}, "notes_on_the_results": {"notes": ["HSE06 with spin–orbit coupling isn't set up here for magnets. The change that the coupling makes in r²SCAN+rVV10 would leave a gap of 1.79 eV, but what it does to this partly filled shell there needn't hold in HSE06.", "The remaining notes are on the crystal's structure and ground state.", "The ground state's moments on protactinium are the spins alone, without the orbital moments that spin–orbit coupling brings. The real moments on protactinium, and their order, may be quite different, or they may vanish.", "The ground state's band edges weren't searched for again with spin–orbit coupling, so its gap with that may be too wide."]}, "run_times": {"this_property": ["HSE06 single point with band energies, 2 runs (24 atoms, 12 k-points, bands at 6 k-points, spin-polarised): 41 to 45 min each on 32 vCPUs (Intel Xeon).", "PBEsol+U single point, 2 runs (24 atoms, 4 k-points, spin-polarised): 43 s to 11 min each on 4 vCPUs (Intel Xeon).", "PBEsol+U search for the lowest filling of the orbitals (24 atoms, 4 k-points, spin-polarised, light settings): 11 min on 4 vCPUs (Intel Xeon).", "Together these used 48 vCPU-hours."]}}